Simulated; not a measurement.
{"material": "amorphous SiO₂/largely crystalline HfO₂ with an oxide layer of 75% Ca and 25% Sn", "family": "dipole layers between amorphous silica and largely crystalline hafnia", "design": {"dopant": "Sn", "codopant": "Ca", "share": 75}, "added_cations_1e14_per_cm2": {"Ca": 5.44, "Sn": 1.81}, "method": "Learned potentials made this structure. NEP89 quenched the two films, and PET-MAD relaxed them, and then, with every mass set to 25 u, melted the middle of the stack at 5000 K, held it at 3200 K for 4.5 ps, cooled it to 1400 K in 9 ps and then to 100 K, and relaxed it. r²SCAN at 500 eV (PAW, Γ point, dipole correction) then relaxed it for up to 12 steps, towards 0.12 eV/Å. Atoms tagged 0 stayed where the potentials put them, and those tagged 2 moved as one body. The undoped stacks' and crystalline oxides' values were calculated beforehand in the DFT code, with the same PAW files. A threshold shift is the vacuum step of a blank, which is the same stack with a layer of HfO₂, less this stack's.", "check_against_measurements": "This method missed its check: for six elements, differences between mean shifts were 0.32 V off, where 0.25 was allowed and predicting no change gives 0.44. That supports a large change's direction, and not its size. The other quantities are unchecked. No measured shift was compared for Ca. No measured shift was compared for Sn.", "limits": "There is no silicon channel, gate metal or fixed charge, and the layer was put at the interface by hand. The potentials have no explicit long-range electrostatics. PET-MAD's energies favour large dipoles more than r²SCAN's do, so it probably exaggerates differences between layers. The slab's free faces can set its gap. The melt's height is fixed by an assumed volume for each oxide, which the added thickness mostly repeats.", "note": "This is one small glass. Its step scatters from glass to glass by 0.6 to 1.2 V, depending on the layer, so only the mean of many is a prediction. A state's shares are as the DFT code divides it among the atoms, and another division would give other shares.", "zero_of_the_shifts": "The blank only adds HfO₂ to HfO₂, which should shift nothing, yet its vacuum step lies 0.26 ± 0.05 V from that of the stack with no layer, for an unknown cause. So the zero of these shifts is unsure by about that much, and those from the blank were mostly more negative than the measured ones.", "threshold_shift_of_all_cells_V": {"mean": -0.666, "standard_error": 0.08, "cells": 123, "mean_from_the_stack_with_no_layer": -0.394}, "r2SCAN": {"vacuum_step_hafnia_less_silica_eV": -1.756, "slab_gap_eV": 3.888, "highest_filled_state_shares": {"O": 0.94, "Si": 0.04, "Hf": 0.01, "Ca": 0.02, "Sn": 0.0}, "lowest_empty_state_shares": {"O": 0.53, "Si": 0.03, "Hf": 0.2, "Ca": 0.09, "Sn": 0.15}, "threshold_shift_V": 0.46, "largest_force_left_eV_per_angstrom": 0.203, "dopants": {"Ca": {"effective_coordination_number": 4.79, "oxygen_bond_angstrom": 2.34, "share_of_its_oxygens_on_Si": 0.54, "share_of_its_oxygens_on_Hf": 0.58}, "Sn": {"effective_coordination_number": 4.9, "oxygen_bond_angstrom": 2.03, "share_of_its_oxygens_on_Si": 0.55, "share_of_its_oxygens_on_Hf": 0.36}}, "Si_O_Si_bridges": 40, "oxygens_on_one_Si": 16, "O_O_bonds": 0}, "structure_from_the_learned_potentials": {"cell_angstrom": [10.5, 10.5, 29.0], "elements": "O O Si O O O O Si O O O Si O O O Si O Si Si O O O O O O O Si O Si Si O O O Si O O Si O Si O Si O O O O Si O O Si O Si O O O O Si O O Si O O Si Si O O Si Si O Si Si O O O O Hf O O O O O O O O O Hf Hf O Hf Hf O O Hf O Hf O O O Hf O Hf Hf O O O O O O Hf Hf O O O Hf Hf O O Hf O Hf O O Hf O O O Hf O O O O Hf Hf O Hf O O O Hf O O O O Hf Hf O Ca O O Ca O Ca O Ca Sn O Ca O Ca Sn O O O", "tags": "100010011000011001001011001001101010111110011001111100111000010011110011221211122212221211122112112121212221221112121211222212211112221121112121111111111111111111", "positions_angstrom": [[6.428, 9.055, 10.103], [10.329, 9.98, 5.673], [3.38, 1.358, 6.376], [6.757, 5.049, 8.57], [0.662, 9.531, 10.254], [6.169, 8.656, 5.873], [4.841, 9.188, 8.055], [3.843, 8.741, 12.034], [3.528, 4.58, 11.933], [3.032, 5.545, 5.448], [8.821, 7.913, 5.749], [7.364, 7.682, 6.416], [7.902, 3.769, 6.601], [8.398, 7.51, 10.63], [3.522, 2.103, 10.88], [0.332, 0.782, 6.491], [10.494, 8.426, 7.781], [4.252, 2.074, 9.401], [10.331, 9.633, 8.87], [9.469, 2.91, 8.597], [9.301, 5.227, 10.147], [4.723, 3.605, 9.197], [5.745, 5.487, 10.864], [5.395, 0.883, 9.545], [10.488, 4.592, 6.893], [1.016, 7.548, 5.482], [10.079, 3.819, 9.876], [3.54, 8.05, 6.11], [9.413, 3.357, 7.036], [4.715, 5.684, 12.078], [4.973, 2.762, 13.234], [0.295, 0.471, 8.095], [10.13, 2.914, 11.177], [10.304, 8.426, 6.151], [4.126, 7.161, 12.006], [1.853, 0.997, 6.056], [0.81, 8.751, 11.682], [0.378, 7.222, 11.336], [3.606, 2.971, 12.29], [2.491, 4.234, 16.156], [8.844, 9.666, 13.318], [9.912, 2.078, 6.169], [6.963, 6.157, 6.112], [6.987, 3.186, 10.564], [1.004, 4.441, 9.355], [3.625, 4.202, 6.214], [1.872, 6.428, 7.613], [8.041, 10.46, 12.247], [7.761, 8.442, 9.489], [3.933, 9.386, 10.542], [6.11, 4.272, 9.839], [10.454, 9.419, 12.912], [3.558, 1.579, 7.983], [3.666, 2.724, 5.524], [6.501, 0.768, 15.315], [5.116, 9.777, 9.531], [4.816, 9.465, 13.08], [4.324, 0.111, 5.909], [2.386, 6.914, 6.129], [5.187, 4.408, 6.581], [7.48, 7.823, 8.016], [9.44, 6.415, 11.229], [4.714, 9.126, 6.454], [2.556, 3.998, 7.437], [2.26, 8.879, 12.364], [1.826, 5.772, 16.001], [8.036, 1.336, 15.177], [8.346, 8.201, 13.754], [6.7, 4.818, 6.958], [1.29, 4.928, 7.849], [0.52, 5.598, 14.962], [8.754, 9.755, 9.269], [6.262, 5.651, 23.488], [1.012, 8.405, 21.727], [2.594, 3.242, 18.143], [1.004, 5.677, 21.536], [7.703, 5.395, 15.032], [8.041, 2.552, 14.039], [9.778, 7.942, 16.086], [4.516, 8.407, 21.716], [4.515, 0.432, 21.531], [6.263, 0.401, 23.483], [4.378, 4.626, 17.961], [2.76, 5.652, 23.482], [9.765, 9.525, 22.025], [8.011, 1.688, 23.12], [2.766, 9.829, 19.801], [8.011, 6.937, 23.118], [1.046, 0.463, 19.291], [0.831, 9.573, 17.734], [0.778, 4.24, 18.068], [4.512, 1.69, 23.114], [4.511, 3.156, 21.725], [4.416, 0.675, 19.307], [6.28, 9.719, 19.853], [9.762, 8.09, 23.552], [1.372, 6.52, 17.428], [7.98, 0.487, 19.474], [6.26, 8.092, 23.539], [4.288, 5.884, 19.508], [4.512, 6.942, 23.109], [6.424, 1.789, 19.118], [6.26, 2.842, 23.549], [5.87, 8.404, 15.893], [1.008, 3.153, 21.725], [9.759, 5.648, 23.488], [8.018, 8.402, 21.727], [9.591, 8.436, 17.992], [9.758, 4.272, 22.018], [9.759, 2.84, 23.545], [2.986, 6.821, 15.548], [9.871, 6.963, 19.359], [8.129, 5.639, 19.393], [2.759, 4.273, 22.018], [9.747, 9.72, 19.861], [2.766, 8.091, 23.539], [9.161, 6.61, 14.636], [9.766, 0.399, 23.497], [9.736, 2.999, 17.965], [9.333, 5.757, 12.708], [2.76, 2.841, 23.545], [2.765, 9.524, 22.014], [8.018, 0.426, 21.54], [4.513, 5.677, 21.532], [7.984, 4.187, 17.945], [1.01, 1.688, 23.117], [2.767, 0.4, 23.481], [4.631, 9.937, 17.785], [2.645, 6.987, 19.669], [7.688, 7.241, 18.219], [5.988, 3.412, 17.891], [6.262, 4.273, 22.019], [8.009, 3.148, 21.725], [1.009, 6.939, 23.116], [8.676, 1.953, 16.546], [5.473, 5.497, 13.523], [8.01, 5.676, 21.536], [1.009, 5.807, 19.363], [9.618, 1.708, 19.42], [2.683, 1.783, 19.599], [1.008, 0.43, 21.536], [9.712, 4.456, 19.915], [6.269, 9.525, 22.014], [6.249, 8.706, 17.885], [8.051, 9.824, 17.819], [8.233, 1.448, 10.713], [4.308, 2.115, 17.68], [4.956, 7.225, 18.225], [3.678, 2.446, 15.208], [9.103, 0.152, 14.685], [2.852, 8.354, 17.875], [3.224, 0.119, 15.328], [5.084, 6.191, 15.8], [6.585, 3.911, 14.107], [1.05, 1.807, 17.646], [0.429, 3.883, 13.11], [5.727, 3.681, 15.893], [0.931, 9.902, 15.371], [5.024, 9.93, 14.981], [2.705, 4.444, 19.859], [2.356, 2.678, 13.272], [6.237, 4.772, 19.791]]}, "structure_after_r2SCAN": {"cell_angstrom": [10.5, 10.5, 29.0], "elements": "O O Si O O O O Si O O O Si O O O Si O Si Si O O O O O O O Si O Si Si O O O Si O O Si O Si O Si O O O O Si O O Si O Si O O O O Si O O Si O O Si Si O O Si Si O Si Si O O O O Hf O O O O O O O O O Hf Hf O Hf Hf O O Hf O Hf O O O Hf O Hf Hf O O O O O O Hf Hf O O O Hf Hf O O Hf O Hf O O Hf O O O Hf O O O O Hf Hf O Hf O O O Hf O O O O Hf Hf O Ca O O Ca O Ca O Ca Sn O Ca O Ca Sn O O O", "tags": "100010011000011001001011001001101010111110011001111100111000010011110011221211122212221211122112112121212221221112121211222212211112221121112121111111111111111111", "positions_angstrom": [[6.355, 9.074, 10.08], [10.329, 9.98, 5.673], [3.38, 1.358, 6.376], [6.757, 5.049, 8.57], [0.555, 9.533, 10.282], [6.169, 8.656, 5.873], [4.841, 9.188, 8.055], [3.521, 8.82, 11.928], [3.086, 4.603, 11.518], [3.032, 5.545, 5.448], [8.821, 7.913, 5.749], [7.364, 7.682, 6.416], [7.902, 3.769, 6.601], [8.347, 7.556, 10.522], [3.126, 2.092, 10.586], [0.332, 0.782, 6.491], [10.494, 8.426, 7.781], [4.176, 2.094, 9.362], [10.331, 9.633, 8.87], [9.469, 2.91, 8.597], [9.346, 5.333, 9.846], [4.723, 3.605, 9.197], [5.202, 5.848, 10.501], [5.349, 0.939, 9.63], [10.488, 4.592, 6.893], [1.016, 7.548, 5.482], [10.057, 3.863, 9.807], [3.54, 8.05, 6.11], [9.413, 3.357, 7.036], [4.176, 5.786, 11.756], [4.495, 2.707, 12.801], [0.295, 0.471, 8.095], [9.838, 3.009, 11.122], [10.304, 8.426, 6.151], [3.504, 7.215, 11.852], [1.853, 0.997, 6.056], [0.581, 8.789, 11.721], [0.26, 7.23, 11.384], [3.129, 3.015, 11.932], [1.824, 3.989, 15.681], [8.442, 9.562, 13.048], [9.912, 2.078, 6.169], [6.963, 6.157, 6.112], [6.638, 3.731, 11.092], [1.036, 4.376, 9.348], [3.625, 4.202, 6.214], [1.872, 6.428, 7.613], [7.884, 10.426, 11.879], [7.713, 8.542, 9.438], [3.785, 9.445, 10.452], [5.902, 4.536, 9.872], [10.113, 9.387, 12.901], [3.558, 1.579, 7.983], [3.666, 2.724, 5.524], [5.792, 0.675, 15.062], [5.051, 9.806, 9.534], [4.533, 9.416, 13.002], [4.324, 0.111, 5.909], [2.386, 6.914, 6.129], [5.187, 4.408, 6.581], [7.48, 7.823, 8.016], [9.364, 6.426, 11.034], [4.714, 9.126, 6.454], [2.556, 3.998, 7.437], [2.0, 9.127, 12.364], [1.27, 5.579, 15.61], [7.327, 1.174, 14.823], [7.904, 8.082, 13.318], [6.7, 4.818, 6.958], [1.29, 4.928, 7.849], [-0.013, 5.515, 14.592], [8.725, 9.799, 9.163], [5.554, 5.322, 23.012], [0.304, 8.076, 21.251], [1.936, 2.964, 17.61], [0.295, 5.349, 21.06], [7.225, 5.148, 14.484], [7.421, 2.291, 13.61], [9.015, 7.598, 15.803], [3.808, 8.078, 21.24], [3.806, 0.103, 21.055], [5.554, 0.072, 23.007], [3.726, 4.341, 17.442], [2.051, 5.324, 23.006], [9.056, 9.196, 21.549], [7.302, 1.359, 22.644], [2.102, 9.536, 19.319], [7.303, 6.608, 22.642], [0.359, 0.168, 18.834], [0.162, 9.286, 17.332], [0.126, 3.948, 17.601], [3.804, 1.361, 22.638], [3.802, 2.827, 21.249], [3.74, 0.397, 18.802], [5.544, 9.461, 19.382], [9.054, 7.761, 23.076], [0.75, 6.244, 17.036], [7.29, 0.243, 19.011], [5.552, 7.764, 23.064], [3.619, 5.544, 19.036], [3.803, 6.613, 22.633], [5.743, 1.509, 18.633], [5.551, 2.513, 23.073], [5.304, 8.161, 15.54], [0.3, 2.824, 21.249], [9.051, 5.319, 23.012], [7.31, 8.073, 21.251], [8.906, 8.152, 17.631], [9.049, 3.943, 21.542], [9.05, 2.511, 23.069], [2.476, 6.596, 15.261], [9.197, 6.63, 18.942], [7.439, 5.347, 18.955], [2.05, 3.944, 21.542], [9.058, 9.425, 19.428], [2.057, 7.763, 23.063], [8.617, 6.458, 14.224], [9.057, 0.071, 23.021], [9.049, 2.777, 17.586], [9.048, 5.625, 12.378], [2.051, 2.512, 23.069], [2.057, 9.196, 21.538], [7.309, 0.097, 21.064], [3.805, 5.348, 21.056], [7.32, 3.98, 17.489], [0.302, 1.36, 22.641], [2.058, 0.072, 23.006], [3.969, 9.676, 17.222], [1.979, 6.661, 19.26], [7.004, 6.97, 17.862], [5.356, 3.139, 17.33], [5.554, 3.944, 21.543], [7.3, 2.82, 21.249], [0.3, 6.61, 22.64], [7.906, 1.785, 16.216], [4.947, 5.456, 13.143], [7.301, 5.347, 21.06], [0.349, 5.502, 18.915], [8.96, 1.405, 18.978], [1.994, 1.481, 19.052], [0.299, 0.101, 21.06], [9.016, 4.113, 19.442], [5.56, 9.196, 21.538], [5.614, 8.397, 17.518], [7.379, 9.557, 17.404], [7.851, 1.751, 10.821], [3.669, 1.849, 17.175], [4.292, 6.96, 17.862], [3.276, 2.326, 14.736], [8.422, -0.02, 14.46], [2.18, 8.017, 17.434], [2.588, 0.116, 14.973], [4.579, 5.953, 15.37], [6.122, 3.809, 13.425], [0.333, 1.492, 17.087], [0.022, 3.83, 13.063], [5.246, 3.541, 15.371], [0.348, 10.303, 15.253], [4.359, 9.789, 14.928], [2.034, 4.108, 19.365], [1.912, 2.694, 12.921], [5.542, 4.459, 19.328]]}, "run_times": ["melt and quench of 2 cells with the learned potential PET-MAD, 64 runs (162 atoms): 1,901 to 6,134 s each on 4 vCPUs (AMD EPYC, Intel Xeon).", "r²SCAN relaxation, 128 runs (162 atoms): 123 to 1,045 s each on 16 vCPUs (AMD EPYC, Intel Xeon).", "HSE06 single point, 4 runs (162 atoms): 644 to 1,051 s each on 16 vCPUs (Intel Xeon)."]}